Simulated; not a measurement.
{"formula": "Sr4Au3Zn", "space_group": "Pmm2", "property": "plasma frequency and Fermi velocity", "method": {"name": "r²SCAN", "program": "The DFT code and BoltzTraP2 26.3.1", "known_error": "In our tests on 28 metals, its plasma frequencies missed the measured ones by 13% in the median and were mostly too high, most of all in the magnets Fe and FeSn, at 1.7 and 2.6 times the measured."}, "notes": ["BoltzTraP2 interpolated the bands from 408 irreducible k-points. The sums over the Fermi surface are at 300 K, without spin–orbit coupling. The plasma frequency is Drude's, unscreened. All electrons are taken to have one mean free path λ, which isn't calculated. Correlations that make electrons heavier are left out."], "values": {"plasma_frequency_eV": 3.7, "rms_fermi_velocity_1e5_m_per_s": 5.37, "resistivity_times_mean_free_path_1e-16_ohm_m2": 21.1, "lowest_plasma_frequency_eV": 2.97, "highest_plasma_frequency_eV": 4.5, "resistivity_times_mean_free_path_along_best_axis_1e-16_ohm_m2": 15.1, "resistivity_times_mean_free_path_along_worst_axis_1e-16_ohm_m2": 33.3}, "structure": {"cell": {"a": 4.386, "b": 4.64, "c": 11.736}, "sites": [["Sr", "1a", 0, 0, 0], ["Sr", "1b", 0, 0.5, 0.2869], ["Sr", "1c", 0.5, 0, 0.5034], ["Sr", "1d", 0.5, 0.5, 0.7772], ["Au", "1a", 0, 0, 0.7196], ["Au", "1b", 0, 0.5, 0.5642], ["Au", "1c", 0.5, 0, 0.2047], ["Zn", "1d", 0.5, 0.5, 0.0819]], "relaxed_in": "r²SCAN", "starting_structure": "a calculated one from the Alexandria database"}, "ground_state": {"method": "r²SCAN", "program": "dft", "energy_above_hull_meV_per_atom": 4, "magnetic_order": "none"}, "notes_on_the_results": {"notes": ["The plasma frequency is 4.50 eV along b, 3.46 along a and 2.97 along c, with a root mean square of 3.70. On their own k-mesh, these sums have 0.54 states per eV and atom at the Fermi level.", "The resistivity times λ is 15.1 × 10⁻¹⁶ Ω m² along b, 21.7 along a and 33.3 along c, with a harmonic mean of 21.1."]}, "run_times": {"this_property": ["r²SCAN single point with band energies (8 atoms, 196 k-points, bands at 72 k-points): 39 s on 4 vCPUs (AMD EPYC).", "r²SCAN single point with band energies, 4 runs (8 atoms, 196 k-points): from 19 s (bands at 168 k-points) to 51 s (bands at 408 k-points) on 16 vCPUs, summing to 2.0 min.", "BoltzTraP2, band interpolation and Boltzmann transport, 3 runs (8 atoms, 7 bands): from 6 s (72 irreducible k-points) to 7 s (408 irreducible k-points) on 4 vCPUs (AMD EPYC), summing to 20 s.", "Together these used 35 vCPU-minutes."]}}